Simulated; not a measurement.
{"formula": "CaMgSi2O6", "space_group": "C2/c", "property": "elastic stiffness", "method": {"name": "r²SCAN, from the stresses under strains of about 1% with the atoms relaxed, at 0 K", "program": "dft", "known_error": "In our tests of r²SCAN on semiconductors and insulators without moments, the bulk modulus was typically 6% from the measured one (167 crystals), and the shear modulus 4%, mostly too high (57)."}, "notes": ["The constants are the independent ones, in Voigt's notation, with x along a and y in the plane of a and b.", "The first three moduli are a polycrystal's, as Hill's means of Reuss's and Voigt's bounds, and they give the sound speeds and the Debye temperature. The hydrostatic bulk modulus is a single crystal's, in the limit of zero pressure. The minimum conductivity is Cahill's estimate of what vibrations alone would carry in the same solid fully disordered, at high temperature, and isn't the crystal's.", "An elastically stable crystal can still have unstable vibrations.", "The remaining notes are on the crystal's structure and ground state.", "The gap in r²SCAN is typically 20 to 30% too narrow, by our tests."], "caution": "The crystal's structure or ground state is in some doubt; see the notes after the results.", "structure": {"cell": {"a": 9.759, "b": 8.907, "c": 5.26, "beta": 105.99}, "sites": [["Ca", "4e", 0, 0.1993, 0.25], ["Mg", "4e", 0, 0.5913, 0.25], ["Si", "8f", 0.2136, 0.0935, 0.7691], ["O", "8f", 0.1156, 0.4123, 0.1425], ["O", "8f", 0.1382, 0.2505, 0.6799], ["O", "8f", 0.1494, 0.0174, 0.0028]], "relaxed_in": "r²SCAN", "starting_structure": "a measured one from the Crystallography Open Database"}, "values": {"bulk_modulus_GPa": 116, "shear_modulus_GPa": 73.6, "young_modulus_GPa": 182, "poisson_ratio": 0.24, "elastically_stable": true, "elastic_constants_GPa": {"C11": 214, "C12": 74.9, "C13": 59.2, "C22": 183, "C23": 63.7, "C33": 281, "C44": 82.9, "C55": 58.9, "C66": 76.6, "C15": 20.6, "C25": 12.5, "C35": 22.6, "C46": 5.8}, "density_g_per_cm3": 3.27, "hydrostatic_bulk_modulus_GPa": 112, "bulk_modulus_bounds_GPa": [112, 119], "shear_modulus_bounds_GPa": [71.5, 75.7], "universal_anisotropy_index": 0.36, "bulk_over_shear_modulus": 1.57, "young_moduli_along_x_y_z_GPa": [176, 150, 249], "linear_compressibilities_along_x_y_z_per_TPa": [3.03, 3.6, 2.32], "longitudinal_sound_speed_km_per_s": 8.08, "transverse_sound_speed_km_per_s": 4.74, "mean_sound_speed_km_per_s": 5.26, "debye_temperature_K": 704, "minimum_lattice_thermal_conductivity_W_per_m_K": 2.0}, "measured": ["The measured bulk modulus is 114.6 GPa, at room temperature, by Brillouin scattering, on a single crystal (quoted by Fan et al., American Mineralogist, 2020).", "The measured isotropic shear modulus is 72.7 GPa, at room temperature, by Brillouin scattering, on a single crystal (quoted by Fan et al., American Mineralogist, 2020).", "The measured Debye temperature is 668 K, from the elastic constants, on a single crystal (assessed by Robie, USGS Open-File Report 88-663, 1988).", "Crystals usually soften as they warm, so a modulus that is measured at room temperature tends to lie below the true one at 0 K.", "Measured: Debye temperature 662 K (298 K, from elastic constants).", "Measured: Poisson's ratio 0.26 (diopside, polycrystal, quasi-isotropic average).", "Measured: Poisson's ratio 0.252 (diopside, single crystal, 298 K, Hill average from single-crystal elastic constants, Brillouin scattering).", "Measured: Poisson's ratio 0.26 (diopside).", "Measured: Young's modulus 165 GPa (diopside, polycrystal, quasi-isotropic average).", "Measured: Young's modulus 170 GPa (diopside, sintered bioceramic).", "Measured: bulk modulus 114 GPa (298 K, adiabatic).", "Measured: bulk modulus 113 GPa (clinopyroxene, elasticity measurement).", "Measured: bulk modulus 113 GPa (clinopyroxene, 298 K, adiabatic).", "Measured: density 3.3 g/cm³ (diopside, monoclinic).", "Measured: density 3.277 g/cm³ (diopside, 298 K, X-ray diffraction).", "Measured: density 3.29 g/cm³ (diopside, typical natural mineral).", "Measured: longitudinal speed of sound 7.7 km/s (diopside).", "Measured: longitudinal speed of sound 7.8 km/s (diopside).", "Measured: longitudinal speed of sound 7700 m/s (diopside, 298 K, average over crystal directions).", "Measured: mean speed of sound 4.989 km/s (measured elastic constants).", "Measured: shear modulus 67 GPa (Ca-pyroxene).", "Measured: shear modulus 67 GPa (pyroxene, 300 K).", "Measured: shear modulus 63.7 GPa (diopside).", "Measured: transverse speed of sound 4.39 km/s (diopside).", "Measured: transverse speed of sound 4380 m/s (diopside, isotropic Voigt-Reuss-Hill average from single-crystal elastic constants)."], "ground_state": {"method": "r²SCAN", "program": "dft", "energy_above_hull_meV_per_atom": 0, "magnetic_order": "none"}, "notes_on_the_results": {"notes": ["The remaining notes are on the crystal's structure and ground state.", "Learned potentials relaxed some other structures of this formula and put them higher, and DFT didn't calculate them, so one may still be lower."]}, "run_times": {"this_property": ["r²SCAN relaxation in a fixed cell for the elastic constants, 9 runs (20 atoms, 90 k-points): from 9 s (2 steps) to 73 s (7 steps) on 16 vCPUs, summing to 4.8 min."]}}